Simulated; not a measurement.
{"formula": "RbBe2P3O10", "space_group": "C2/c", "property": "point defect", "of": {"defect": "N on O's site", "site": ["O", "8f", 0.0486, 0.2709, 0.6523]}, "method": {"name": "r²SCAN supercell at one k-point, searched from several starting structures in PBEsol, relaxed in VASP, given its energies by single points in our DFT code, corrected for its size, and set against HSE06's band edges", "program": "VASP 6.6.1 for the supercells' structures, with our DFT code for their energies, our DFT code for the band edges and the permittivity, and pydefect 0.10.1 for the correction", "known_error": "Twenty-four acceptors' levels were 0.26 eV from measured ones on average, and mostly too deep; formation energies were 0.5 eV off for Schottky and Frenkel pairs, nearly all in halides, and a like calculation of neutral oxygen vacancies was 0.8 eV off. All those tests but the oxygen vacancies' had VASP's energies for the supercells, and not our DFT code's. The cells weren't relaxed again in our DFT code, which would usually change the energies only slightly. A capture's relaxation and emission peak are more sensitive to that."}, "notes": ["Charges from +1 to −1 were calculated, in a supercell of 128 atoms whose images lie 12.2 Å apart. There, at one mean-value k-point, away from Γ, VASP relaxed eleven defect structures with PBEsol, and then, with r²SCAN, the best at each charge that the defect held. A relaxation stops, often at its first step in the second functional, once it is predicted to gain under 4 meV more in the first or 8 meV in the second, and that gain is counted. One that runs out of steps may have up to 50 meV left. The size correction (after Kumagai and Oba) uses a static permittivity of 4.7 to 6.1 by axis. Of three sites it is on the one that is lowest at a charge of −1, by 1.51 and 1.66 eV in PBEsol. Its other charges were started only there, and on another site its levels may differ. Of the five sites that O has, only three were calculated.", "The remaining notes are on the crystal's structure and ground state.", "The gap in r²SCAN is typically 20 to 30% too narrow, by our tests."], "caution": "Some of these results are doubtful; see the notes after them.", "values": {"host_band_gap_eV": 7.6, "stable_charges": [1, 0, -1], "transition_levels": [{"charges": "+1/0", "above_valence_band_eV": null, "below_conduction_band_eV": null}, {"charges": "0/-1", "above_valence_band_eV": 2.61, "below_conduction_band_eV": 4.99}], "formation_energy_with_fermi_level_at_valence_band_top_eV": {"+1": null, "0": 2.28, "-1": 4.89}, "formation_energy_with_fermi_level_in_mid_gap_eV": 1.09, "growth_for_these_energies": {"favours_the_defect": "most", "chemical_potentials_from_elements_at_0_K_eV": {"N": -1.03, "O": -3.4}, "in_equilibrium_with": ["N₂ gas at 1000 K and 1 bar", "elemental P", "solid RbBePO₄ from the Materials Project", "solid Be₃(PO₄)₂ (structure by analogy)"]}, "unpaired_electrons": {"+1": null, "0": 1, "-1": 0}, "capture_of_a_carrier": {"charge_before": 0, "captures": "electron", "zero_phonon_line_eV": 4.99, "relaxation_energy_eV": null, "mean_phonon_energy_meV": null, "huang_rhys_factor": null, "classical_barrier_to_nonradiative_capture_eV": null, "emission_peak_if_radiative_eV": null, "emission_width_at_300_K_eV": null}}, "structure": {"cell": {"a": 12.213, "b": 8.715, "c": 8.956, "beta": 117.4}, "sites": [["Rb", "4e", 0, 0.2001, 0.25], ["Be", "8f", 0.2438, 0.0438, 0.0623], ["P", "4e", 0, 0.6188, 0.25], ["P", "8f", 0.1828, 0.1849, 0.7467], ["O", "8f", 0.0486, 0.2709, 0.6523], ["O", "8f", 0.106, 0.4727, 0.8763], ["O", "8f", 0.1707, 0.0675, 0.8625], ["O", "8f", 0.1955, 0.115, 0.6018], ["O", "8f", 0.2246, 0.1893, 0.1629]], "relaxed_in": "r²SCAN", "starting_structure": "a measured one from the Crystallography Open Database"}, "ground_state": {"method": "r²SCAN", "program": "our DFT code", "energy_above_hull_meV_per_atom": 0, "magnetic_order": "none"}, "notes_on_the_results": {"notes": ["Aligned by the mean electrostatic potential, HSE06's valence-band top lies 0.87 eV below r²SCAN's, and its conduction-band bottom 0.31 eV above r²SCAN's, whose gap is 6.42 eV with the supercell's settings. Unless it is said below, a deep level stays put while those edges move, so its depth changes by that edge's shift.", "The formation energies and levels are from single points in our DFT code with r²SCAN, at the same k-point, on the structures that VASP relaxed: the perfect cell's and the defect's at charges of +1, 0 and −1. The elements' energies are our DFT code's too, as the chemical potentials are. The structures, the spins, the orbitals that decide which states count and the relaxation that follows a capture are VASP's. So are r²SCAN's own gap and band edges above, and the energy by which the perfect crystal traps a carrier, which therefore compares only roughly with the energies here.", "At a charge of −1, it has 2 P at 1.57 to 1.61 Å, where O had 2 P at 1.59 to 1.64 Å. At a charge of 0, with one unpaired electron and 71% of the atoms' spin on one N, it has 2 P at 1.67 Å, where O had 2 P at 1.59 to 1.64 Å. At a charge of +1, it has 2 P at 1.65 Å, where O had 2 P at 1.59 to 1.64 Å.", "At a charge of 0 the defect can capture an electron from the conduction-band bottom, which frees 4.99 eV. The energy that the atoms then give to phonons is too sensitive to the small forces that were left on the initial structure, so it isn't given, and nor is what follows from it. Any error in HSE06's gap passes into these energies. The electron is taken from its band's edge, though by this method it first traps itself in this crystal, by 1.75 eV, which would lower the zero-phonon line by as much.", "N₂ and O₂ are taken as no richer than at 1000 K and 1 bar, and all else is at 0 K. With the Fermi level less than 2.71 eV below the conduction-band bottom its energy is below zero, so it would form until it had pushed the Fermi level back.", "The level (+1/0) lies inside r²SCAN's own valence band, and would leave the gap if it moved with that edge to HSE06's. By this method, the last hole at a charge of +1 is bound hardly more deeply, if at all, than one that traps itself in the perfect crystal, which gains 0.96 eV with its self-interaction avoided. So it may belong or pass to the host, and that charge may not be stable. Only the nearest neighbours are listed, so longer bonds may be left out. HSE06 often makes so wide a gap too narrow, by a few tenths of an eV or, in the widest, by over 2 eV, so levels may lie further from one edge or both than is given, and one just inside the true gap may be missed. The edges' error also passes into the formation energies of charged states, and of those with a shallow or localised carrier.", "With two or more holes, this defect may have a lower structure than the search found, since the atoms around it can then bond or move in more ways than were tried. So the values that this is likeliest to change aren't given, and the others are for the structures that were found."]}, "run_times": {"this_property": ["Our DFT code, r²SCAN single point (32 atoms, 3×3×3 k-mesh): 12 s on 4 vCPUs (AMD EPYC).", "Our DFT code, HSE06 single point with band energies (32 atoms, 16 k-points, bands at 1 k-point): 68 s on 16 vCPUs (AMD EPYC).", "Our DFT code, r²SCAN single point with band energies (32 atoms, 48 k-points, bands at 4 k-points): 10 s on 16 vCPUs (AMD EPYC).", "Our DFT code, r²SCAN DFPT Γ-point phonons, permittivity and Born charges with their ground state (32 atoms, 3×3×3 k-mesh, further k-points of its own for the field's response): 52 s on 16 vCPUs (AMD EPYC).", "pydefect, finite-size charge corrections, 12 runs: 2 to 7 s each on 4 vCPUs, summing to 36 s.", "Our DFT code, r²SCAN single point, 4 runs (128 atoms, 1 k-point): from 55 s to 1.9 min (spin-polarised) on 4 vCPUs (Intel Xeon), summing to 4.9 min.", "Its runs, timed or not, include those on the perfect crystal, and any on an element, but not those behind its hull of competing phases."]}}